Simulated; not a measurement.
{"formula": "Sc4GeS2", "space_group": "Cmcm", "property": "surface energy and work function", "of": {"face": "(0 0 1)", "termination": "half a plane of ScGe, with Sc at 1.54 Å beneath it as cut"}, "method": {"name": "r²SCAN on a slab", "program": "dft", "known_error": "In our r²SCAN tests, work functions were 0.2 eV too low on average and up to 0.7 (37 faces of 16 crystals), and five elements' mean surface energies within 21% of measurement; compounds' are untested."}, "notes": ["The surface stress is rough: in our test on one face of a metal, it went from 0.8 to 1.9 N/m with the mesh and the thickness.", "The cut leaves half of one plane on each side, and a face that ends in a whole plane can have very different values.", "The cut breaks 22.4 Sc–Sc (3.09 to 3.63 Å), 13.4 Sc–Ge (2.82 to 3.31 Å) and 4.5 Sc–S (2.50 Å) bonds per nm², for the two new faces together.", "The slab is bare and stoichiometric. A learned potential (PET-OMat) chose its cut and starting positions, from which r²SCAN relaxed it. A reconstruction may have been missed, and no other thickness was tried."], "values": {"surface_energy_J_per_m2": 1.31, "work_function_eV": 3.57, "tensile_surface_stress_averaged_over_directions_N_per_m": 0.6, "outer_atoms_move_out_from_slab_middle_A": {"Sc": -0.04, "Ge": -0.44}}, "structure": {"cell": {"a": 3.733, "b": 11.962, "c": 12.177}, "sites": [["Sc", "4a", 0, 0, 0], ["Sc", "4c", 0, 0.4458, 0.25], ["Sc", "8f", 0, 0.2715, 0.6231], ["Ge", "4c", 0, 0.1085, 0.25], ["S", "8f", 0, 0.3647, 0.0605]], "relaxed_in": "r²SCAN", "starting_structure": "a calculated one from the Alexandria database", "slab": {"atoms": 28, "thickness_A": 12.2, "surface_cell": {"a": 3.73, "b": 11.96, "gamma": 90.0}}}, "ground_state": {"method": "r²SCAN", "program": "dft", "energy_above_hull_meV_per_atom": 27, "magnetic_order": "none"}, "notes_on_the_results": {"notes": ["Another cut of this face gives 1.16 J/m², as the mean of its two sides."]}, "run_times": {"this_property": ["The learned potential PET-OMat, first guess at the structure, which DFT may not use (14 atoms): 7 s on 4 vCPUs (Intel Xeon).", "The learned potential PET-OMat, screening and relaxations of candidate slabs, 3 runs (at most 112 atoms): from 32 s (1 face) to 4.2 min (14 faces) on 16 vCPUs (Intel Xeon), summing to 5.7 min.", "r²SCAN relaxation in a fixed cell (56 atoms, 15 k-points, cell with vacuum, 5 steps): 62 s on 16 vCPUs (AMD EPYC).", "r²SCAN single point, 2 runs: 81 s (14 atoms, 840 k-points) and 2.9 min (56 atoms, 35 k-points, cell with vacuum) on 4 vCPUs (Intel Xeon 6975P-C).", "r²SCAN relaxation in a fixed cell, 2 runs (cell with vacuum): 65 s (84 atoms, 12 k-points, 6 steps) and 78 s (28 atoms, 40 k-points, 5 steps) on 16 vCPUs (Intel Xeon).", "r²SCAN relaxation in a fixed cell (14 atoms, 60 k-points, cell with vacuum, 6 steps): 2.2 min on 4 vCPUs (Intel Xeon Platinum 8488C).", "r²SCAN single point, 4 runs: from 48 s (28 atoms, 450 k-points) to 95 s (14 atoms, 875 k-points) on 16 vCPUs (Intel Xeon), summing to 4.8 min.", "r²SCAN single point, 2 runs (14 atoms): 2.4 min (810 k-points) and 6.4 min (135 k-points, cell with vacuum) on 4 vCPUs.", "Together these used 4.7 vCPU-hours.", "These runs were for 4 cuts of its faces together."]}}